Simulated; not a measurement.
{"formula": "Sb", "space_group": "R-3m", "property": "the elastic constants, and the bulk, shear and Young's moduli", "method": {"name": "small strains, starting from the crystal as relaxed in rev-vdW-DF2", "program": "VASP 6.6.1", "run_in": "rev-vdW-DF2", "as_run": ["VASP strained the relaxed crystal, in rev-vdW-DF2."], "by_quantity": ["bulk modulus: rev-vdW-DF2, Hill's mean"], "in_general": "The cell is strained slightly along each independent direction, its atoms are relaxed, and the elastic constants are read from the stresses, in the ground state's own method and magnetic order. The moduli are Hill's means for a dense polycrystal at 0 K. They say how a perfect crystal gives at first, and nothing of when it yields or breaks. Our DFT code, VASP or ABINIT gives the forces and stresses, and our own scripts fit the constants to them. Outside our DFT code they also relax the atoms, and they correct VASP's stress for its cutoff."}, "notes": ["VASP strained the relaxed crystal, in rev-vdW-DF2."], "caution": "Some of these results are doubtful; see the notes after them.", "values": {"bulk_modulus_in_GPa": 38, "shear_modulus_in_GPa": 26, "Young's_modulus_in_GPa": 64}, "structure": {"cell": {"a": 4.368, "c": 11.368}, "sites": [["Sb", "6c", 0, 0, 0.2333]], "relaxed_in": "rev-vdW-DF2", "starting_structure": "a measured one from the Crystallography Open Database"}, "notes_on_the_results": {"notes": ["Elastic constants in GPa (atoms relaxed under strains of about 1%, x along a and y in the plane of a and b): C₁₁ = 94.1, C₁₂ = 22.5, C₁₃ = 22.4, C₃₃ = 42.2, C₄₄ = 33.7, C₁₄ = −19.8.", "A polycrystal, by Hill's mean: bulk modulus 37.8 GPa, shear modulus 26.5 GPa, Young's modulus 64.4 GPa, Poisson's ratio 0.22. The crystal is so anisotropic that the mean is only a rough guide, since Reuss's and Voigt's bounds put the shear modulus between 21.5 and 31.5 GPa."]}, "run_times": {"this_calculation": ["The learned potential PET-OMat, finite-difference Hessian to precondition DFT's relaxation, 4 runs (2 atoms): 8 to 10 s each on 4 vCPUs (Intel Xeon), summing to 36 s.", "VASP, rev-vdW-DF2 relaxation in a fixed cell for the elastic constants, 4 runs (2 atoms, 19×19×19 k-mesh): from 9.0 min (2 steps) to 12 min (3 steps) on 16 vCPUs, summing to 41 min.", "Together these used 11 vCPU-hours."]}}